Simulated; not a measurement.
{"formula": "Hf2ZrZn", "space_group": "P4/mmm", "property": "orbital make-up of the electronic states", "method": {"name": "r²SCAN, with Löwdin's projections of the states", "program": "our DFT code", "known_error": "In our tests on 61 crystals, our DFT code and VASP agreed within 0.05 eV on a centre and 1 point on a share nine times in ten, but another choice of orbitals often changes a share by 10 to 60% of itself, and typically moves a centre by 0.1 eV, or by 0.3 for an early metal's d and 0.7 for a metal's p."}, "notes": ["Our DFT code projects the states on free atoms' orbitals, made orthogonal by Löwdin's method, and our own script averages over energy, so counts and shares are approximate.", "A shell's centre is the mean energy of the middle 80% of its filled states, over all its element's atoms, and its marks are the means around their 10% and 90% points. Its count includes its share of the bonds, so a formally empty shell has one too.", "In our tests against measurement (in arXiv:1505.05245 and arXiv:2007.11150), r²SCAN put the d states of Zn and Cd 1.6 to 3.2 eV too high.", "Energies are from the Fermi level, and states are counted down to −17 eV. A shell may have gaps between its marks, so its centre is a mean and needn't be a level. Weight in a distant band can pull a mark far out, and the centre too.", "Densities of states are of both spins, and are converged to about 5%, except beside narrow peaks and in dips. Those at the Fermi level are averaged over about 0.1 eV, so beside a steep edge they take in its tail.", "The rest of the states lies in shells that aren't named, such as most elements' outer s, or in no orbital, as between the atoms. Most metals' empty p shells aren't projected on, so their neighbours' counts and shares take in part of that weight.", "These states are calculated without spin–orbit coupling, which would split Hf 5d."], "values": {"filled_shells": {"Hf 5d": {"electrons_per_atom": 3.2, "centre_eV": -1.69, "lower_mark_eV": -4.3, "upper_mark_eV": -0.3}, "Zr 4d": {"electrons_per_atom": 3.1, "centre_eV": -1.53, "lower_mark_eV": -2.9, "upper_mark_eV": -0.4}, "Zn 3d": {"electrons_per_atom": 9.9, "centre_eV": -7.39, "lower_mark_eV": -7.5, "upper_mark_eV": -7.2}}, "states_at_the_fermi_level_per_eV_per_atom": 0.93, "mean_states_per_eV_per_atom_in_ranges_from_the_fermi_level": {"−1.5 to 0 eV": 0.93, "−0.3 to 0 eV": 0.85, "0 to 0.3 eV": 0.87, "0 to 1.5 eV": 0.84}, "shares_at_the_fermi_level_percent": {"Hf 5d": 58, "Zr 4d": 20, "the rest": 22}, "states_at_the_fermi_level_per_eV_per_atom_of_its_element": {"Hf 5d": 1.08, "Zr 4d": 0.74, "Zn 3d": 0.015}}, "structure": {"cell": {"a": 3.221, "c": 7.885}, "sites": [["Hf", "2g", 0, 0, 0.276], ["Zr", "1c", 0.5, 0.5, 0], ["Zn", "1d", 0.5, 0.5, 0.5]], "relaxed_in": "r²SCAN", "starting_structure": "a calculated one from the Alexandria database"}, "ground_state": {"method": "r²SCAN", "program": "our DFT code", "energy_above_hull_meV_per_atom": 55, "magnetic_order": "none"}, "notes_on_the_results": {"notes": ["Within 1.5 eV of the Fermi level the density of states, per eV and atom and averaged over about 0.1 eV, is highest (1.66) at the upper end of that range. Within 1.5 eV of the Fermi level it is lowest (0.62) at −0.35 eV."]}, "run_times": {"this_property": ["Our DFT code, r²SCAN single point with density of states (4 atoms, 605 k-points, 3,600-point k-mesh for the density of states): 41 s on 4 vCPUs (Intel Xeon)."]}}